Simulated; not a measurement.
{"formula": "MgNi5Sb", "space_group": "P4/mmm", "property": "electric field gradients and quadrupole couplings", "method": {"name": "r²SCAN", "program": "our DFT code", "known_error": "In our tests on 74 crystals, none a known magnet or with a U, 83 quadrupole couplings lay typically 10% from the measured ones, but small ones can be far off, and in four salts with nearly degenerate d orbitals Fe's Mössbauer splittings were mostly 1.6 to 3 times too large."}, "notes": ["The gradients are for atoms at rest. Vzz is the tensor's principal value of largest size. A coupling is the size of eQVzz/h, for the isotope's tabulated quadrupole moment Q (Stone, IAEA, INDC(NDS)-0833, 2021). A site's number counts its element's sites in the structure's order.", "Spin–orbit coupling is left out, which can move the gradients at and beside Sb. In our tests it moved some heavy elements' by next to nothing, and Bi's in Bi₂Se₃ by over half.", "The gradients are those of the magnetic state, whose order, uneven filling of the orbitals or slight distortion can give a site a gradient or an asymmetry that the structure's symmetry forbids. Where it makes a site's atoms differ, the largest is given. An NQR line leaves out the hyperfine field of that order, which would split it."], "caution": "Some of these results are doubtful; see the notes after them.", "structure": {"cell": {"a": 3.622, "c": 7.115}, "sites": [["Mg", "1a", 0, 0, 0], ["Ni", "1c", 0.5, 0.5, 0], ["Ni", "4i", 0, 0.5, 0.2509], ["Sb", "1d", 0.5, 0.5, 0.5]], "relaxed_in": "r²SCAN", "starting_structure": "a calculated one from the Open Quantum Materials Database"}, "values": {"sites": {"Mg": {"Vzz_1e21_V_per_m2": -0.23, "asymmetry": 0.0, "isotope": "25Mg", "quadrupole_coupling_size_MHz": 1.11, "highest_NQR_line_MHz": 0.332}, "Ni1": {"Vzz_1e21_V_per_m2": -0.34, "asymmetry": 0.0, "isotope": "61Ni", "quadrupole_coupling_size_MHz": 1.33, "highest_NQR_line_MHz": 0.664}, "Ni2": {"Vzz_1e21_V_per_m2": -2.27, "asymmetry": 0.27, "isotope": "61Ni", "quadrupole_coupling_size_MHz": 8.89, "highest_NQR_line_MHz": 4.5}, "Sb": {"Vzz_1e21_V_per_m2": -6.04, "asymmetry": 0.0, "Vzz_axis": "along c", "isotope": "121Sb", "quadrupole_coupling_size_MHz": 79.3, "highest_NQR_line_MHz": 23.8}}}, "ground_state": {"method": "r²SCAN", "program": "our DFT code", "energy_above_hull_meV_per_atom": 163, "magnetic_order": "antiferromagnetic", "kind_of_order_is_decided_in_this_method": false}, "notes_on_the_results": {"notes": ["By Löwdin's projections, Sb's p orbital along the axis of Vzz holds 1.27 electrons, and the two across it 1.22 each on average. These counts move charge from anions to cations, so they compare only between sites with like neighbours, and to about 0.03 electron. In our tests an imbalance of under 0.2 electron followed the gradient poorly.", "The gradient at Ni1 and Ni2 is less sure than the known error says. In our repeats of gradients over 0.3 × 10²¹ V/m² that passed our other checks, our DFT code's and VASP's sizes differed by over a quarter at 17 of 48 sites of Ni and 12 of 44 of Ir, against 4% of all others.", "At Mg, Ni1 and Ni2, a coarser mesh of k-points may change the gradient by up to a quarter, or by 0.04 × 10²¹ V/m² where it is small.", "The remaining notes are on the crystal's structure and ground state.", "The magnetic order is undecided, since the lowest states are too close to rank with confidence. DFT often gives a metal weak moments that the real one lacks, so this one's may not be real."]}, "run_times": {"this_property": ["Our DFT code, r²SCAN single point with electric field gradients, 2 runs (14 atoms, spin-polarised): 22 s (972 k-points) and 31 s (484 k-points) on 16 vCPUs.", "Our DFT code, r²SCAN single point (14 atoms, 484 k-points, spin-polarised): 41 s on 16 vCPUs (Intel Xeon).", "Together these used 25 vCPU-minutes."]}}